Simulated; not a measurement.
{"series": "Guests making the same hops into vacancies of amorphous Ti₄₂Si₈N₅₀, in which only the guest changes", "guest": "Mo", "host": "amorphous Ti₄₂Si₈N₅₀", "what": "One Mo atom on a site of Ti, hopping into a vacancy of that site's element beside it. A real glass needn't diffuse by vacancies, which can close up, above all when it's warm.", "method": "Plane-wave PAW DFT in our DFT code, in neutral cells at the host's own lattice, with a Gaussian smearing of 0.1 eV and no vibrational terms. r²SCAN relaxed the atoms to about 0.025 eV/Å, and ran climbing-image elastic bands to 0.06, at the one k-point (¼, ¼, ¼) and without the program's default test that a top has only one unstable direction. Its energies are single points with a search for lower electronic states, on a shifted 2×2×2 mesh, with a smooth cutoff centred on 510 eV, and are extrapolated to no smearing. PBEsol and RPBE have the same structures, scaled to the host's volume in that functional, with no relaxation or search of their own, so a very low barrier can come out negative. They start from r²SCAN's state, or for a foreign guest from V to Ni afresh, with a moment on it.", "search": "The learned potential PET-MAD-S 1.6 tried 24 random vacancies, each with up to three of its nearest like atoms. 20 stayed open at both ends of a hop with a barrier, and each took its easiest such hop. r²SCAN ran 12 of them for the host's own atom, and these are among those that it confirmed. So they aren't a fair sample of all its sites, and probably favour that atom over a guest. A guest starts from that atom's band. The potential also relaxed three bowed paths for it, and r²SCAN ran the lowest that went another way, if that was about as low. Other neighbours' hops, and the vacancy's way back round the guest, weren't tried.", "definitions": "The substitution energy is that of exchanging a host atom for the guest, with both elements as reservoirs. It and the binding count from any lower state to which the host relaxed once its atom was put back (host_settled_by_eV). A vacancy's formation energy is against its own element too. The binding is positive where the guest makes the vacancy cheaper to form. The barrier is the path's top over its start. The activation over the host's own atom is the guest's barrier, less that atom's on the same hop and less the binding. An element's reference is its crystal, relaxed in each functional: body-centred cubic Mo; hexagonal close-packed Ti. A rate is (kT/h) exp(−barrier/kT), with that prefactor assumed, for a guest that is already at the start. It ignores the hop back, and so is no rate of diffusion. Neighbours lie within 0.45 Å of the sum of the two covalent radii. Charges and volumes are Bader's, and are null where the program warned of unstable basins at or beside the guest, and for Be, whose charges proved erratic. Moments are Hirshfeld's, and in a host that is otherwise no magnet a small one on the cell alone may be an artefact. atoms_near lists those within 3.6 Å of the guest, by their x, y and z from it in Å. band is at the one k-point, and gives each image's distance of the guest from its start in Å, and its energy in eV. Of the other bands, an unfinished one was usually stopped as too high, so its top is no saddle, and one to no well ends under 0.05 eV below its top. band's_warnings are the program's own codes. estimated_change_at_a_relaxed_volume_eV comes from the pressures and the bulk modulus, and isn't included in any value.", "lab_check": "This sort of host hasn't been checked. In metallic glasses, changes between guests in the main method's mean activation over the host's own atom missed those in measured activation energies of diffusion by 105% of their size.", "known_errors": "Sites differ, and one guest's barriers in one host scatter by a median 60% of their mean. A missed path leaves a barrier too high. Twice as many bowed paths from another seed moved 48 barriers by a mean of 0.000 eV (0.0% of their mean size). Going from the one k-point to the mesh moved 1309 barriers of voids and vacancies by a mean of 0.05 eV (5% of their mean size), and a 3×3×3 mesh then moved 16 voids' barriers by a mean of 0.02 eV (1% of their mean size). VASP's r²SCAN, on the same structures, differed from 23 barriers by a mean of 0.005 eV (0.5% of their mean size). The test of a top's order left 13 voids' barriers unchanged, 12 of them in metallic glasses. Three more, in trial cells of nitrides, gave no comparison, as the repeat found a lower start. No larger cell was tried.", "the_host": {"cells": "3 periodic cells with no surface, chosen from four or five for a low energy and no strong Bragg peak, though so small a cell can be partly ordered or demixed. Learned potentials quenched them from the melt (NEP89, under 1 GPa, at about 100 and 400 K/ps; PET-MAD-S 1.6 at about 200 K/ps), with springs to keep hot anions from pairing. The learned PET-MAD-S 1.6 annealed each briefly and kept whichever of 560 or more local disturbances, swaps of unlike atoms among them, lowered it, and r²SCAN relaxed it to about zero stress. Such a glass can still settle further, and a deposited film can be more porous, less pure or crystalline.", "atoms_in_a_cell": {"N": 60, "Si": 10, "Ti": 50}, "in_r²SCAN_without_spin": {"density_g_cm3": 4.37, "one_cell's_rough_bulk_modulus_GPa": 180, "states_at_the_Fermi_level_per_eV_and_atom": 0.34, "mean_Bader_charges_e": {"N": -1.82, "Si": 1.97, "Ti": 1.79}}}, "over_the_hops": {"on_Ti_sites": {"substitution_energy_eV": {"count": 4, "mean": {"r²SCAN": 2.4, "PBEsol": 2.21, "RPBE": 2.2}, "r²SCAN's_range": [1.41, 2.82], "r²SCAN's_standard_error": 0.33, "methods'_agreement_beyond_0.05_eV": {"on_each_member's_sign": {"agree": 4, "disagree": 0}, "on_each_pair's_order": {"agree": 4, "disagree": 1, "too_close_to_tell": 1}}}, "binding_to_the_vacancy_eV": {"count": 4, "mean": {"PBEsol": 0.14, "RPBE": 0.15}, "r²SCAN's_range": [-0.31], "r²SCAN's_standard_error": 0.28, "methods'_agreement_beyond_0.05_eV": {"on_each_member's_sign": {"agree": 2, "disagree": 1, "too_close_to_tell": 1}, "on_each_pair's_order": {"agree": 5, "disagree": 0, "too_close_to_tell": 1}}}, "barrier_eV": {"count": 4, "mean": {"r²SCAN": 1.61, "PBEsol": 1.63, "RPBE": 1.47}, "r²SCAN's_range": [1.2, 2.12], "r²SCAN's_standard_error": 0.19, "methods'_agreement_beyond_0.05_eV": {"on_each_member's_sign": {"agree": 4, "disagree": 0}, "on_each_pair's_order": {"agree": 6, "disagree": 0}}}, "activation_over_the_host's_own_atom_eV": {"count": 4, "mean": {"PBEsol": 0.45, "RPBE": 0.38}, "r²SCAN's_range": [1.7], "r²SCAN's_standard_error": 0.45, "methods'_agreement_beyond_0.05_eV": {"on_each_member's_sign": {"agree": 4, "disagree": 0}, "on_each_pair's_order": {"agree": 6, "disagree": 0}}}}}, "hops": [{"hop": 1, "cell": 1, "between_sites_of": "Ti", "barrier_eV": {"r²SCAN": 1.46, "PBEsol": 1.64, "RPBE": 1.31}, "end_over_start_eV": {"r²SCAN": -2.12, "PBEsol": -1.97, "RPBE": -2.06}, "substitution_energy_eV": {"r²SCAN": 2.61, "PBEsol": 2.49, "RPBE": 2.44}, "binding_to_the_vacancy_eV": {"r²SCAN": -0.07, "PBEsol": 0.08, "RPBE": -0.03}, "activation_over_the_host's_own_atom_eV": {"r²SCAN": 0.14, "PBEsol": 0.15, "RPBE": 0.09}, "barrier_of_the_host's_own_atom_eV": {"r²SCAN": 1.4, "PBEsol": 1.41, "RPBE": 1.25}, "vacancy's_formation_energy_with_no_guest_eV": {"r²SCAN": 3.11, "PBEsol": 3.57, "RPBE": 2.77}, "log10_of_the_hop's_rate_per_s": {"100 °C": {"r²SCAN": -6.9, "PBEsol": -9.3, "RPBE": -4.8, "spread": 4.5}, "400 °C": {"r²SCAN": 2.2, "PBEsol": 0.9, "RPBE": 3.4, "spread": 2.5}}, "in_r²SCAN": {"with_no_vacancy": {"distance_from_the_site_Å": 0.2, "neighbours": {"N": {"count": 5, "shortest_Å": 1.96, "mean_Å": 2.16}, "Si": {"count": 2, "shortest_Å": 2.83, "mean_Å": 2.96}, "Ti": {"count": 8, "shortest_Å": 2.6, "mean_Å": 3.06}}, "charge_e": 1.31, "volume_Å³": 13.1, "moment_μB": 0.0}, "at_the_start": {"neighbours": {"N": {"count": 5, "shortest_Å": 1.96, "mean_Å": 2.15}, "Si": {"count": 1, "shortest_Å": 2.85, "mean_Å": 2.85}, "Ti": {"count": 8, "shortest_Å": 2.65, "mean_Å": 3.06}}, "charge_e": 1.36, "volume_Å³": 13.4, "moment_μB": 0.0, "cell's_moment_μB": 0.6, "atoms_near": "N -1.32 0.07 -1.44; N 1.67 -1.16 0.23; N -1.31 -1.33 1.09; N 0.16 1.55 1.56; N 1.33 1.74 -0.94; Ti 2.32 0.05 -1.28; Ti -0.26 1.73 -2.13; Si 1.33 2.44 0.63; Ti -0.45 -1.19 -2.79; Ti -2.99 -0.74 0.23; Ti 1.23 -2.69 -0.92; Ti -1.23 -0.09 2.89; N -1.65 2.69 -0.07; Si -1.36 2.45 1.59; N 1.51 -1.37 -2.49; Ti -1.29 -2.99 -0.01; Ti 3.09 -0.46 1.36; N -2.63 1.26 1.87"}, "at_the_top": {"neighbours": {"N": {"count": 3, "shortest_Å": 1.95, "mean_Å": 2.03}, "Si": {"count": 1, "shortest_Å": 3.08, "mean_Å": 3.08}, "Ti": {"count": 7, "mean_Å": 3.01}}, "charge_e": 0.98, "volume_Å³": 16.4, "moment_μB": 0.2, "cell's_moment_μB": 0.0}, "moving_most_across_the_top": "the guest", "at_the_end": {"neighbours": {"N": {"count": 4, "shortest_Å": 2.05, "mean_Å": 2.08}, "Si": {"count": 1, "shortest_Å": 2.48, "mean_Å": 2.48}, "Ti": {"count": 8, "shortest_Å": 2.8, "mean_Å": 2.93}}, "charge_e": 0.95, "volume_Å³": 14.2, "moment_μB": 0.0}, "jump_Å": 2.67, "neighbours_left_behind": 8, "other_atoms_that_moved_over_1_Å": [], "band": [[0.0, 0.0], [0.5, 1.0], [1.2, 1.48], [1.9, 0.52], [2.3, -0.98], [2.6, -1.89], [2.7, -2.0]], "moved_with_spin": false, "rise_in_the_cell's_pressure_from_start_to_top_GPa": 0.9, "estimated_change_at_a_relaxed_volume_eV": {"barrier": 0.0}}}, {"hop": 2, "cell": 1, "between_sites_of": "Ti", "barrier_eV": {"r²SCAN": 1.67, "PBEsol": 1.74, "RPBE": 1.61}, "end_over_start_eV": {"r²SCAN": -1.44, "PBEsol": -1.5, "RPBE": -1.26}, "substitution_energy_eV": {"PBEsol": 2.43, "RPBE": 2.42}, "binding_to_the_vacancy_eV": {"PBEsol": 0.85, "RPBE": 0.84}, "activation_over_the_host's_own_atom_eV": {"PBEsol": -0.27, "RPBE": -0.25}, "barrier_of_the_host's_own_atom_eV": {"r²SCAN": 1.17, "PBEsol": 1.16, "RPBE": 1.02}, "log10_of_the_hop's_rate_per_s": {"100 °C": {"r²SCAN": -9.6, "PBEsol": -10.5, "RPBE": -8.8, "spread": 1.7}, "400 °C": {"r²SCAN": 0.7, "PBEsol": 0.2, "RPBE": 1.1, "spread": 0.9}}, "in_r²SCAN": {"with_no_vacancy": {"distance_from_the_site_Å": 0.1, "neighbours": {"N": {"count": 5, "shortest_Å": 2.0, "mean_Å": 2.1}, "Si": {"count": 1, "shortest_Å": 2.94, "mean_Å": 2.94}, "Ti": {"count": 9, "shortest_Å": 2.51, "mean_Å": 3.03}}, "charge_e": 1.35, "volume_Å³": 13.1, "moment_μB": 0.0}, "at_the_start": {"neighbours": {"N": {"count": 3, "shortest_Å": 1.89, "mean_Å": 1.92}, "Si": {"count": 1, "shortest_Å": 2.65, "mean_Å": 2.65}, "Ti": {"count": 7, "shortest_Å": 2.6, "mean_Å": 2.98}}, "charge_e": 1.1, "volume_Å³": 14.9, "moment_μB": 0.0, "atoms_near": "N 0.16 1.09 -1.53; N -1.11 1.18 1.03; N 0.28 -1.92 -0.04; Ti 1.89 -1.27 1.25; Si 2.53 0.50 -0.59; Ti -1.40 -2.03 -1.10; N 0.28 -1.27 2.48; Ti -0.85 2.62 -0.59; Ti -1.38 -0.25 2.53; Ti -1.50 0.49 -2.55; N 2.92 0.72 1.14; N 0.91 3.17 0.58; N -0.73 -1.42 -2.95; Ti -0.19 2.58 2.18; N -2.57 1.78 -1.30; Ti -3.14 1.29 0.61; N -2.97 -0.84 -1.77"}, "at_the_top": {"neighbours": {"N": {"count": 4, "shortest_Å": 1.92, "mean_Å": 2.18}, "Si": {"count": 1, "shortest_Å": 2.44, "mean_Å": 2.44}, "Ti": {"count": 7, "shortest_Å": 2.55, "mean_Å": 3.03}}, "charge_e": 0.99, "volume_Å³": 15.1, "moment_μB": 0.0, "atoms_near": "N -0.11 1.77 -0.73; N -0.39 -1.62 1.19; N -0.94 -0.85 -1.85; Si 2.27 0.83 0.30; N -1.23 1.34 1.74; Ti -1.87 -1.72 -0.14; Ti -1.81 1.05 -1.75; Ti 1.40 -0.84 2.21; Ti -1.18 2.88 0.40; Ti 0.71 2.18 -2.38; N 1.70 -2.59 -1.18; Ti 0.66 -3.22 0.60; Ti 0.00 -2.66 -2.15; N 2.07 0.28 -2.77; N -3.35 -0.47 -0.87; N 2.62 1.11 2.03"}, "moving_most_across_the_top": "the guest", "at_the_end": {"neighbours": {"N": {"count": 5, "shortest_Å": 2.12, "mean_Å": 2.2}, "Si": {"count": 1, "shortest_Å": 2.51, "mean_Å": 2.51}, "Ti": {"count": 10, "shortest_Å": 2.79, "mean_Å": 2.97}}, "charge_e": 0.91, "volume_Å³": 13.8, "moment_μB": 0.0, "cell's_moment_μB": 0.3}, "jump_Å": 2.21, "neighbours_left_behind": 5, "other_atoms_that_moved_over_1_Å": [], "band": [[0.0, 0.0], [0.1, 0.07], [0.4, 0.79], [1.0, 1.7], [1.5, 0.94], [1.8, -0.19], [2.2, -1.16], [2.3, -1.39], [2.2, -1.41], [2.2, -1.48]], "other_bands'_tops_eV": ["1.70"], "moved_with_spin": false, "rise_in_the_cell's_pressure_from_start_to_top_GPa": 0.14, "estimated_change_at_a_relaxed_volume_eV": {"barrier": 0.0}}}, {"hop": 3, "cell": 2, "between_sites_of": "Ti", "barrier_eV": {"r²SCAN": 1.2, "PBEsol": 1.28, "RPBE": 1.16}, "end_over_start_eV": {"r²SCAN": -0.73, "PBEsol": -0.7, "RPBE": -0.58}, "substitution_energy_eV": {"r²SCAN": 2.82, "PBEsol": 2.52, "RPBE": 2.54}, "binding_to_the_vacancy_eV": {"r²SCAN": -0.09, "PBEsol": -0.01, "RPBE": 0.0}, "activation_over_the_host's_own_atom_eV": {"r²SCAN": 0.43, "PBEsol": 0.4, "RPBE": 0.33}, "barrier_of_the_host's_own_atom_eV": {"r²SCAN": 0.87, "PBEsol": 0.89, "RPBE": 0.82}, "vacancy's_formation_energy_with_no_guest_eV": {"r²SCAN": 3.94, "PBEsol": 4.28, "RPBE": 3.41}, "log10_of_the_hop's_rate_per_s": {"100 °C": {"r²SCAN": -3.4, "PBEsol": -4.4, "RPBE": -2.7, "spread": 1.7}, "400 °C": {"r²SCAN": 4.1, "PBEsol": 3.6, "RPBE": 4.5, "spread": 0.9}}, "in_r²SCAN": {"with_no_vacancy": {"distance_from_the_site_Å": 0.2, "neighbours": {"N": {"count": 6, "shortest_Å": 2.03, "mean_Å": 2.19}, "Ti": {"count": 9, "shortest_Å": 2.65, "mean_Å": 3.06}}, "charge_e": 1.51, "volume_Å³": 12.4, "moment_μB": 0.0}, "at_the_start": {"neighbours": {"N": {"count": 5, "shortest_Å": 1.78, "mean_Å": 2.05}, "Ti": {"count": 7, "shortest_Å": 2.7, "mean_Å": 3.04}}, "charge_e": 1.91, "volume_Å³": 11.5, "moment_μB": 0.0, "atoms_near": "N 0.53 -0.88 1.45; N 0.76 -0.79 -1.76; N -1.85 -0.72 -0.70; N -1.00 1.31 1.36; N 1.67 1.35 0.20; Ti 0.16 2.66 0.45; Ti 2.39 0.44 -1.43; Ti 2.44 -0.02 1.43; N -0.18 2.45 -1.44; Ti -0.90 -1.19 -2.64; Ti -0.82 0.06 2.93; N 3.11 -0.99 -0.19; Ti -2.95 0.93 1.19; Ti -2.35 -2.58 -0.53"}, "at_the_top": {"neighbours": {"N": {"count": 4, "shortest_Å": 1.82, "mean_Å": 2.05}, "Ti": {"count": 8, "shortest_Å": 2.96, "mean_Å": 3.14}}, "charge_e": 1.71, "volume_Å³": 13.8, "moment_μB": 0.0, "atoms_near": "N 0.87 -0.09 1.59; N -1.89 0.06 -0.63; N 0.82 -0.60 -1.73; N -0.71 1.92 1.24; N -0.59 -2.63 0.29; N 2.03 2.15 0.12; Ti -2.27 -1.83 -0.54; Ti -0.82 -0.52 -2.82; Ti -0.57 0.72 2.88; Ti 2.65 0.74 1.37; Ti -2.64 1.55 1.01; Ti 0.41 3.19 0.28; N 3.29 -0.26 -0.27; Ti 2.71 1.22 -1.47; Ti 0.24 -2.99 -1.43; N 0.06 3.23 -1.59"}, "moving_most_across_the_top": "the guest", "at_the_end": {"neighbours": {"N": {"count": 6, "shortest_Å": 1.87, "mean_Å": 2.14}, "Ti": {"count": 5, "shortest_Å": 2.68, "mean_Å": 2.93}}, "charge_e": 1.83, "volume_Å³": 11.6, "moment_μB": 0.0, "cell's_moment_μB": 0.7}, "jump_Å": 2.54, "neighbours_left_behind": 9, "other_atoms_that_moved_over_1_Å": ["N 1.1"], "band": [[0.0, 0.0], [0.2, 0.34], [0.7, 1.22], [1.4, 0.33], [1.5, 0.16], [1.6, 0.35], [1.9, 0.99], [2.5, -0.58], [2.5, -0.72]], "moved_with_spin": false, "estimated_change_at_a_relaxed_volume_eV": {"barrier": 0.0}}}, {"hop": 4, "cell": 3, "between_sites_of": "Ti", "doubts": ["Some of these results are doubtful; see the notes after them."], "barrier_eV": {"r²SCAN": 2.12, "PBEsol": 1.85, "RPBE": 1.83}, "end_over_start_eV": {"r²SCAN": 0.01, "PBEsol": -0.42, "RPBE": -0.23}, "substitution_energy_eV": {"r²SCAN": 1.41, "PBEsol": 1.41, "RPBE": 1.38}, "binding_to_the_vacancy_eV": {"r²SCAN": -0.31, "PBEsol": -0.37, "RPBE": -0.21}, "activation_over_the_host's_own_atom_eV": {"r²SCAN": 1.7, "PBEsol": 1.52, "RPBE": 1.36}, "barrier_of_the_host's_own_atom_eV": {"r²SCAN": 0.74, "PBEsol": 0.69, "RPBE": 0.67}, "vacancy's_formation_energy_with_no_guest_eV": {"r²SCAN": 3.92, "PBEsol": 4.15, "RPBE": 3.42}, "log10_of_the_hop's_rate_per_s": {"100 °C": {"r²SCAN": -15.8, "PBEsol": -12.1, "RPBE": -11.8, "spread": 4.0}, "400 °C": {"r²SCAN": -2.8, "PBEsol": -0.7, "RPBE": -0.5, "spread": 2.3}}, "in_r²SCAN": {"with_no_vacancy": {"distance_from_the_site_Å": 0.4, "neighbours": {"N": {"count": 3, "shortest_Å": 2.18, "mean_Å": 2.25}, "Si": {"count": 3, "shortest_Å": 2.55, "mean_Å": 2.73}, "Ti": {"count": 7, "shortest_Å": 2.72, "mean_Å": 3.13}}, "charge_e": 0.61, "volume_Å³": 16.9, "moment_μB": 0.0}, "at_the_start": {"neighbours": {"N": {"count": 3, "shortest_Å": 2.05, "mean_Å": 2.2}, "Si": {"count": 3, "shortest_Å": 2.55, "mean_Å": 2.74}, "Ti": {"count": 6, "mean_Å": 3.06}}, "charge_e": 0.75, "volume_Å³": 16.7, "moment_μB": 0.0, "atoms_near": "N -0.01 -1.62 1.25; N 2.21 -0.20 0.02; N -2.30 -0.43 0.00; Si -0.30 0.53 -2.47; Si -1.08 2.20 -0.73; Ti 1.75 -1.52 -1.53; N 0.88 1.93 1.96; Ti 2.13 1.30 -1.50; Ti -1.78 -1.61 -1.72; Ti 1.95 -1.80 1.42; Si -0.15 -3.08 0.34; Ti 2.67 1.24 1.49; N -2.07 0.16 -2.73; Ti 0.93 3.26 0.53; N 1.52 -3.14 -0.20"}, "at_the_top": {"neighbours": {"N": {"count": 4, "shortest_Å": 1.87, "mean_Å": 2.07}, "Si": {"count": 1, "shortest_Å": 2.59, "mean_Å": 2.59}, "Ti": {"count": 4, "shortest_Å": 2.81, "mean_Å": 3.18}}, "charge_e": 1.66, "volume_Å³": 16.2, "moment_μB": 0.8, "cell's_moment_μB": 0.8, "moment's_size_in_each_method_μB": {"r²SCAN": 0.8, "PBEsol": 0.0, "RPBE": 0.2}, "atoms_near": "N 1.21 -1.10 -0.91; N 0.22 1.29 1.37; N -1.96 -0.22 0.52; N -1.22 0.08 -2.15; Si -2.20 -0.80 -1.10; Ti -1.87 1.54 1.43; N -0.20 -1.44 2.59; Ti 0.17 3.03 0.32; N 2.05 2.46 -0.33; Ti -2.01 -1.79 1.90; Si 1.05 -2.55 -1.85; N -2.03 -2.54 -1.06; Ti 3.27 -1.24 -0.76"}, "moving_most_across_the_top": "the guest", "at_the_end": {"neighbours": {"N": {"count": 4, "shortest_Å": 1.9, "mean_Å": 1.93}, "Ti": {"count": 5, "shortest_Å": 2.87, "mean_Å": 3.17}}, "charge_e": 1.9, "volume_Å³": 13.9, "moment_μB": 0.0}, "jump_Å": 3.46, "neighbours_left_behind": 10, "other_atoms_that_moved_over_1_Å": [], "band": [[0.0, 0.0], [0.6, 0.35], [1.3, 0.85], [1.6, 1.39], [1.9, 1.39], [1.9, 1.89], [2.0, 1.83], [2.6, 2.14], [3.1, 0.66], [3.4, -0.03], [3.5, -0.09]], "moved_with_spin": false, "rise_in_the_cell's_pressure_from_start_to_top_GPa": 1.26, "estimated_change_at_a_relaxed_volume_eV": {"barrier": -0.05}}, "notes_on_the_results": {"doubts": ["For the host's own atom: The motion across the top is chiefly that of other atoms, so the barrier of the hopping atom's own step may differ."]}}], "run_times": ["r²SCAN relaxations and elastic bands in our DFT code, for a hop into a vacancy, 8 runs (119 atoms): 25 to 74 s each on one H200.", "searches for lower electronic states, and single points in r²SCAN, PBEsol and RPBE, in our DFT code, 14 runs (119 to 120 atoms): 35 to 140 s each on one H200.", "a search for paths on the learned potential PET-MAD-S 1.6, 4 runs (119 atoms): 533 to 1,046 s each on 4 vCPUs (AMD EPYC, Intel Xeon).", "r²SCAN relaxations in our DFT code, of a guest on the host's site, 4 runs (120 atoms): 175 to 237 s each on 8 vCPUs (AMD EPYC).", "r²SCAN relaxation of an element's crystal in our DFT code, 2 runs (1 to 2 atoms): 9 to 12 s each on 8 vCPUs (AMD EPYC).", "PBEsol relaxation of an element's crystal in our DFT code, 2 runs (1 to 2 atoms): 7 to 8 s each on 8 vCPUs (AMD EPYC).", "RPBE relaxation of an element's crystal in our DFT code, 2 runs (1 to 2 atoms): 6 to 8 s each on 8 vCPUs (AMD EPYC).", "searches for lower electronic states, and single points in r²SCAN, PBEsol and RPBE, in our DFT code (120 atoms): 41 s on one H100."]}